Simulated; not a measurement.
{"formula": "PaTiO4", "space_group": "P2/c", "property": "refractive index and optical absorption", "method": {"name": "r²SCAN by independent particles, moved to HSE06's gap, without excitons, local fields, phonons or spin–orbit coupling", "program": "dft", "known_error": "We have no test on magnets, and in our tests on 54 other crystals with direct gaps over 1.2 eV, it missed the refractive index measured below the gap by 3% on average."}, "notes": ["Spin–orbit coupling, which is left out, narrows the band gap by an estimated 0.08 eV, and may move the onsets by as much.", "HSE06 can hold up moments and open a false gap in a compound that is really a metal, as many with one d electron or a mixed valence are.", "The onsets share the error of HSE06's gap. In our tests on seven magnetic oxides of Ti or V, HSE06's gap was 0.9 to 2.2 eV wider than the measured one.", "The remaining notes are on the crystal's structure and ground state.", "Few compounds of Pa have been made, so a missing competing phase is likelier than usual.", "r²SCAN can choose the wrong magnetic order, or give one to a crystal that really has none."], "caution": "Some of these results are doubtful; see the notes after them.", "values": {"refractive_index_at_long_wavelengths": 3.0, "electronic_permittivity": 9.12, "refractive_index_at_589_nm": 1.87, "refractive_index_at_589_nm_by_polarisation": {"at 30° from a": 1.12, "along b": 2.11, "at 22° from c": 2.39}, "birefringence_at_long_wavelengths": 0.806, "birefringence_at_589_nm": 1.264, "abbe_number": null, "onset_of_direct_absorption_at_1_per_μm_eV": 1.5, "onset_above_band_gap_eV": 0.02, "onset_of_direct_absorption_at_10_per_μm_eV": 1.54, "direct_absorption_at_589_nm_per_μm": 50, "efficiency_of_an_ideal_solar_cell_0.5_μm_thick_by_direct_absorption_percent": 31.4}, "structure": {"cell": {"a": 5.083, "b": 5.391, "c": 5.294, "beta": 97.98}, "sites": [["Pa", "2e", 0, 0.2372, 0.25], ["Ti", "2f", 0.5, 0.6857, 0.25], ["O", "4g", 0.2383, 0.0749, 0.5997], ["O", "4g", 0.2561, 0.4415, 0.9889]], "relaxed_in": "r²SCAN", "starting_structure": "a guess, made by putting other elements into another crystal's structure, and relaxing or resizing it with learned potentials"}, "ground_state": {"method": "r²SCAN", "program": "dft", "energy_above_hull_meV_per_atom": 0, "magnetic_order": "antiferromagnetic"}, "notes_on_the_results": {"notes": ["Every transition is moved up by 1.04 eV, which makes the least direct gap 1.48 eV, as in HSE06. That is also its band gap.", "The transition across r²SCAN's least direct gap is forbidden or nearly so: its Kane energy 2|p|²/m is under 0.01 eV. No transition at that point up to 3.0 eV higher has a mean Kane energy of 1 eV. But absorption is strong just above that gap, so the transition across the least direct gap doesn't describe the edge.", "Some polarisation reaches 1 per μm at 1.49 eV, and at 1.57 eV all of them do, a spread of 0.08 eV. The first polarisation lies at 24° from a and the last along b, 90° apart.", "Up to 8 eV, the mean ε₂, smoothed by 0.1 eV, has peaks of 22 at 1.7 eV and 7.2 at 5.9 eV.", "Light of 589 nm lies above the direct gap, so the index there is the real part of a complex one, which we haven't tested and which can change fast with the wavelength. The mean index doesn't rise from 656 nm to 486, where it is 2.30 and 1.14, so it has no Abbe number.", "The mean indices, the absorption, its onsets and the efficiency are from n and k averaged over the three principal polarisations, whose permittivities are the eigenvalues of the complex tensor. The electronic permittivity is the mean of those eigenvalues in the static limit, and so needn't be the mean index squared. At 589 nm the three polarisations have indices of 1.13, 2.11 and 2.38, and coefficients 4πk/λ of 77, 49 and 24 per μm. The onsets that are given for single polarisations are for linear ones, which needn't be these. Where the polarisations differ much, a real film or powder can be far from their mean, depending on its grains' size and orientation. For the first polarisation, ε₁ is negative, and a flat face would reflect 74% of the light, so the coefficient says how fast light dies away inside the crystal, and not how much of a beam is absorbed. Strong transitions at lower photon energies push at least one polarisation's ε₁ near or below zero there. Local fields and those transitions' lifetimes would move and weaken that resonance, so the values at this wavelength are only rough.", "Sunlight (AM1.5G) offers 29.7 mA/cm² above the band gap of 1.48 eV, of which a film 500 nm thick on a mirror, with no reflection at its front, absorbs 28.9. With only the radiative loss of a perfect absorber with that gap, a film's efficiency would be 31.4%. That is as uncertain as the absorption near the edge.", "The shift exceeds the gap that it corrects, so the strength of the absorption near the edge is uncertain. Where that absorption is strong, the index is uncertain too, even at long wavelengths. In a magnet one shift for all transitions is crude, and those within an ion's own shell, which colour many such crystals, are missing. If p, d or f levels of Pa form a band edge, spin–orbit coupling mixes them, which can brighten a weak or forbidden transition, though not one that parity forbids, and can shrink the spread between polarisations. r²SCAN misplaces the f levels of Pa, so the transitions from or to them are unreliable.", "The remaining notes are on the crystal's structure and ground state.", "Without a U, the gap in r²SCAN of a compound with moments on an open d shell can be several times too narrow."]}, "run_times": {"this_property": ["HSE06 single point with band energies (24 atoms, 24 k-points, bands at 9 k-points, spin-polarised): 4.5 min on 16 vCPUs (AMD EPYC).", "r²SCAN single point with independent-particle optics, 2 runs (24 atoms, 320 k-points, spin-polarised): 1.9 min (1 k-point for the optics, 96 empty bands) and 27 min (134 empty bands, k·p interpolation between the k-points) on 16 vCPUs.", "Together these used 9.0 vCPU-hours."]}}